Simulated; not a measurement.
{"formula": "RhSn2", "space_group": "Cmce", "property": "core-level shift in X-ray photoemission", "of": {"line": "Sn 3d", "reference": "white tin, in space group 141"}, "method": {"name": "r²SCAN without spin–orbit coupling, with a core electron lifted to the Fermi level on one atom in a supercell of 48 atoms, and the valence electrons relaxed (ΔSCF). Our own script subtracts the reference crystal's result", "program": "VASP 6.6.1", "known_error": "In our tests on 43 lines of metals it missed the measured shifts by 0.3 eV on average, and Pd's and Pt's in intermetallics were about 0.6 too high."}, "notes": ["The sites of Sn are numbered as the structure lists them, and a value without a site is the mean over its atoms.", "A positive shift is a higher binding energy than the reference's. The initial-state part is from the level's depth in the ground state, and the screening part is positive where the hole is screened less well than in the reference. Satellites, vibrations and surfaces are left out.", "The level's depth is from the crystal's own cell, and the screening part from two runs of the supercell with the same settings, with the hole and without. There the hole's atom is a species of its own, and the others may have softer PAW files.", "The reference was calculated at its measured structure."], "structure": {"cell": {"a": 12.292, "b": 6.325, "c": 6.328}, "sites": [["Rh", "8d", 0.118, 0, 0], ["Sn", "8e", 0.25, 0.247, 0.25], ["Sn", "8f", 0, 0.1636, 0.6634]], "relaxed_in": "r²SCAN", "starting_structure": "a calculated one from the Materials Project"}, "values": {"binding_energy_from_the_fermi_level_eV": 484.92, "binding_energy_shift_eV": 0.02, "initial_state_part_eV": -0.13, "screening_part_eV": 0.15, "binding_energy_from_the_fermi_level_by_site_eV": {"Sn1": 484.95, "Sn2": 484.89}, "binding_energy_shift_by_site_eV": {"Sn1": 0.05, "Sn2": -0.01}, "initial_state_part_by_site_eV": {"Sn1": -0.12, "Sn2": -0.14}, "screening_part_by_site_eV": {"Sn1": 0.17, "Sn2": 0.13}, "counted_from": "the Fermi level", "reference_counted_from": "the Fermi level"}, "ground_state": {"method": "r²SCAN", "program": "our DFT code", "energy_above_hull_meV_per_atom": 0, "magnetic_order": "none"}, "run_times": {"this_property": ["VASP, r²SCAN ground state with its core levels, 2 runs: 51 s (2 atoms, 4,320 k-points) and 4.7 min (12 atoms, 360 k-points) on 16 vCPUs (AMD EPYC).", "VASP, r²SCAN ΔSCF core-level binding energy from a ground state and a core-hole run, 3 runs: from 2.8 min (32 atoms, 3×3×3 k-mesh) to 13 min (48 atoms, 32 k-points) on 16 vCPUs, summing to 24 min.", "Together these used 7.9 vCPU-hours.", "Its runs, timed or not, include those on its reference."]}}